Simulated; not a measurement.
{"formula": "SrCaSn2O6", "space_group": "Pmc2_1", "property": "Bader charges", "method": {"name": "r²SCAN, with Bader's analysis of the density", "program": "our DFT code", "known_error": "In our tests on over 100 crystals, our DFT code's and VASP's mean charges of an element differed by 0.01 e in the median, and by about 0.3 e at most, in perchlorates, where our DFT code's match a calculation with all the electrons."}, "notes": ["A Bader charge is not an oxidation state: in a salt it's usually smaller, and in an alloy it also counts how the atoms share the space.", "Our own script averages the atoms' charges, and gives any maximum of the density on a bond between two like atoms of a non-metal or metalloid to those atoms.", "The values leave out spin–orbit coupling.", "The remaining notes are on the crystal's structure and ground state.", "The gap in r²SCAN is typically 20 to 30% too narrow, by our tests."], "values": {"mean_charges_e": {"Sr": 1.61, "Ca": 1.62, "Sn": 2.57, "O": -1.4}, "mean_basin_volumes_Å3": {"Sr": 15.6, "Ca": 11.9, "Sn": 9.7, "O": 13.6}}, "structure": {"cell": {"a": 8.005, "b": 5.616, "c": 5.712}, "sites": [["Sr", "2a", 0, 0.239, 0], ["Ca", "2b", 0.5, 0.2577, 0.0863], ["Sn", "4c", 0.2545, 0.2491, 0.5389], ["O", "2a", 0, 0.324, 0.5545], ["O", "2b", 0.5, 0.1536, 0.5022], ["O", "4c", 0.2125, 0.0443, 0.2457], ["O", "4c", 0.3022, 0.4547, 0.8321]], "relaxed_in": "r²SCAN", "starting_structure": "a calculated one from the Open Quantum Materials Database"}, "ground_state": {"method": "r²SCAN", "program": "our DFT code", "energy_above_hull_meV_per_atom": 11, "magnetic_order": "none"}, "run_times": {"this_property": ["Our DFT code, r²SCAN single point with Bader charges (20 atoms, 150 k-points): 42 s on 4 vCPUs (AMD EPYC)."]}}